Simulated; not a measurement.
{"formula": "HfCoNiSn", "space_group": "F-43m", "property": "Mössbauer parameters", "of": {"nucleus": "119Sn"}, "method": {"name": "r²SCAN", "program": "dft", "known_error": "In our tests its isomer shifts missed 27 measured ones by 0.12 mm/s on average, and its splittings were typically a quarter off, and too large for tin(II)."}, "notes": ["The parameters are for atoms at rest. Velocities are for the γ ray of 23.87 keV. The splitting has the sign of eQVzz, for the excited level's tabulated quadrupole moment Q of −132 mb (Stone, IAEA, INDC(NDS)-0833, 2021).", "The hyperfine field rests on the calculated magnetic order, leaves out its orbital and dipolar parts, and isn't given as a value. At Sb in Pd₂MnSb it was 15% too large (Phys. Rev. C 13, OSTI 7362589).", "The isomer shift is against CaSnO₃ or SnO₂, from the density at the nucleus by a straight line that is fitted to the measured shifts of 27 sites. How well it ranks similar crystals hasn't been tested.", "Spin–orbit coupling is left out, which can move the gradients at and beside Hf and Sn. In our tests it moved some heavy elements' by next to nothing, and Bi's in Bi₂Se₃ by over half.", "The gradients are those of the magnetic state, whose order, uneven filling of the orbitals or slight distortion can give a site a gradient or an asymmetry that the structure's symmetry forbids.", "The remaining notes are on the crystal's structure and ground state.", "r²SCAN puts the magnetic metals Cr, Fe and Co too low in energy beside many of their compounds, so one that has been made can seem unstable, most of all where that element is among its competing phases.", "r²SCAN can give a metal moments that are too large, or that the real one lacks, and can choose the wrong order."], "caution": "The crystal's structure or ground state is in some doubt; see the notes after the results.", "structure": {"cell": {"a": 6.244}, "sites": [["Hf", "4a", 0, 0, 0], ["Co", "4c", 0.25, 0.25, 0.25], ["Ni", "4d", 0.75, 0.75, 0.75], ["Sn", "4b", 0.5, 0.5, 0.5]], "relaxed_in": "r²SCAN", "starting_structure": "a calculated one from the Open Quantum Materials Database"}, "values": {"sites": {"Sn": {"isomer_shift_mm_per_s": 1.17, "quadrupole_splitting_mm_per_s": 0.15, "Vzz_1e21_V_per_m2": -1.77, "asymmetry": 0, "Vzz_axis": "along ⟨111⟩ (along its bonds to Co and Ni)", "contact_hyperfine_field_T": null}}}, "ground_state": {"method": "r²SCAN", "program": "dft", "energy_above_hull_meV_per_atom": 131, "magnetic_order": "antiferromagnetic"}, "notes_on_the_results": {"notes": ["At Sn the calculation gives a contact hyperfine field of size 3.6 T.", "By Löwdin's projections, Sn's valence shell holds 1.27 s and 3.25 p electrons, of which the p orbital along the axis of Vzz holds 1.09 electrons, and the two across it 1.08 each on average. These counts move charge from anions to cations, so they compare only between sites with like neighbours, and to about 0.03 electron. In our tests an imbalance of under 0.2 electron followed the gradient poorly. In a few test crystals an s electron was worth about +3.6 mm/s of shift, and a p electron −0.4.", "The structure's symmetry would allow no gradient at Sn, but the magnetic order, or a distortion too slight to be shown, breaks that symmetry.", "The remaining notes are on the crystal's structure and ground state.", "In its magnetic order, a distortion strains the crystal by up to 0.3% and shifts atoms by up to 0.02 Å, which is averaged out in the structure that is given."]}, "run_times": {"this_property": ["r²SCAN single point with electric field gradients, 2 runs (8 atoms, spin-polarised): 65 s (1,728 k-points) and 1.9 min (4,000 k-points) on 16 vCPUs (AMD EPYC).", "r²SCAN single point (8 atoms, 864 k-points, spin-polarised): 39 s on 16 vCPUs (AMD EPYC).", "Together these used 58 vCPU-minutes."]}}